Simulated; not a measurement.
{"formula": "TlNp2Cl7", "space_group": "C2/m", "property": "Mössbauer parameters", "of": {"nucleus": "237Np"}, "method": {"name": "r²SCAN", "program": "dft", "known_error": "In our tests its isomer shifts missed 6 measured ones by 6 mm/s on average, of a range of 92."}, "notes": ["The parameters are for atoms at rest. They are calculated with harder PAW data than usual. Velocities are for the γ ray of 59.54 keV. They are calculated without the U, on the structure and in the magnetic order that r²SCAN+U gave. The coupling is eQVzz, for the ground level's tabulated quadrupole moment Q of +3886 mb (Stone, IAEA, INDC(NDS)-0833, 2021).", "The isomer shift is against NpAl₂, from the density at the nucleus by a straight line that is fitted to the measured shifts of 6 sites. So few sites, of which only one is in a metal, make the known error itself unsure. The one of Np(VI) was missed by 16 mm/s when it was left out of the fit. We haven't compared this nucleus's calculated couplings with measured ones.", "Spin–orbit coupling is left out, which can move the gradients at and beside Tl and Np. In our tests it moved some heavy elements' by next to nothing, and Bi's in Bi₂Se₃ by over half.", "The gradients are those of the magnetic state, whose order, uneven filling of the orbitals or slight distortion can give a site a gradient or an asymmetry that the structure's symmetry forbids.", "The remaining notes are on the crystal's structure and ground state.", "The ground state's moments on neptunium are the spins alone, without the orbital moments that spin–orbit coupling brings. The real moments on neptunium, and their order, may be quite different, or they may vanish.", "With spin–orbit coupling a gap in r²SCAN+U is usually too narrow, so it needn't be nearer the real one than the gap without.", "r²SCAN+U can choose the wrong magnetic order, or give one to a crystal that really has none."], "caution": "The crystal's structure or ground state is in some doubt; see the notes after the results.", "values": {"sites": {"Np": {"isomer_shift_mm_per_s": 32, "quadrupole_coupling_mm_per_s": null}}}, "structure": {"cell": {"a": 14.021, "b": 8.784, "c": 5.482, "beta": 99.3}, "sites": [["Tl", "2a", 0, 0, 0], ["Np", "4i", 0.3017, 0, 0.4906], ["Cl", "2d", 0, 0.5, 0.5], ["Cl", "4i", 0.2755, 0, 0.9831], ["Cl", "8j", 0.1362, 0.1922, 0.4218]], "relaxed_in": "r²SCAN+U (U = 1 eV on Np)", "starting_structure": "a calculated one from the Alexandria database"}, "ground_state": {"method": "r²SCAN+U", "program": "dft", "energy_above_hull_meV_per_atom": 73, "magnetic_order": "ferromagnetic", "kind_of_order_is_decided_in_this_method": false}, "notes_on_the_results": {"notes": ["At Np the calculation gives a quadrupole coupling eQVzz of +18.14 mm/s, from Vzz = +9.27 towards a neighbouring Cl and η = 0.78, with Vzz in 10²¹ V/m².", "No quadrupole coupling is given as a value, since the f shell may be partly filled, and this calculation can't be relied on for which of its orbitals are filled.", "No hyperfine field is given, since at Np it usually comes mostly from the 5f electrons' orbital moment, which needs spin–orbit coupling.", "The remaining notes are on the crystal's structure and ground state.", "The magnetic order is undecided, since the lowest states are too close to rank with confidence.", "The gap depends on the order: in r²SCAN+U and on the same k-points, another state, with opposed spins and no net moment, has a gap that is 0.15 eV wider.", "The electrons with a U may settle in several states, and this is the lowest that a search found in this cell."]}, "run_times": {"this_property": ["r²SCAN single point (10 atoms, 30 k-points, spin-polarised): 56 s on 4 vCPUs (Intel Xeon).", "r²SCAN single point (10 atoms, 135 k-points, spin-polarised): 73 s on 16 vCPUs (Intel Xeon).", "r²SCAN single point with electric field gradients (10 atoms, 135 k-points, spin-polarised, 800 eV cutoff): 83 s on 16 vCPUs (Intel Xeon).", "Together these used 45 vCPU-minutes."]}}